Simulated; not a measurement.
{"formula": "Ca3Au3In", "space_group": "Pnma", "property": "relaxed structure and formation energy", "method": {"name": "r²SCAN", "program": "dft", "known_error": "On alloys and other crystals with few anions or none in our tests, it missed measured formation enthalpies by 0.05 eV per atom and volumes by 1.5% on average. Its competing phases and elements may have used one too. Put on one zero, their energies agreed within 0.13 meV per atom in nine of ten, but about one magnetic run in fifty ended in another state."}, "notes": ["A learned potential took the relaxation's first steps, and DFT finished it. No distortion of lower symmetry was looked for, except any that an order of spins or orbitals brings, so the crystal may be unstable against one.", "The values with spin–orbit coupling rest on a further run, with no atom moved. All the others leave it out.", "The hull is built from a list of measured and predicted phases of these elements, in the same method. Most of those were relaxed by a learned potential and then loosely by DFT, which in a few left the potential's cell as it was.", "In our tests the cohesive energies of 22 transition metals missed by 0.4 eV per atom on average, and a compound carries its elements' errors in proportion.", "The states at the Fermi level are averaged over about 0.1 eV.", "A label such as Ca1 counts that element's sites, in the structure's order.", "The formation energy is relative to fcc Ca, fcc Au and tetragonal In.", "Our list of phases has no other structure of this formula, so none was compared."], "values": {"formation_energy_eV_per_atom": -0.821, "energy_above_hull_meV_per_atom": 0, "cohesive_energy_eV_per_atom": 3.52, "band_gap_eV": 0.0, "states_at_fermi_level_per_eV_per_atom": 0.43, "unenhanced_sommerfeld_coefficient_mJ_per_K2_per_mol_of_atoms": 1.02, "density_g_per_cm3": 8.03, "volume_Å3_per_atom": 24.4, "magnetic_order": "none", "formation_energy_with_spin_orbit_eV_per_atom": -0.83, "band_gap_with_spin_orbit_eV": 0.0, "states_at_fermi_level_with_spin_orbit_per_eV_per_atom": 0.43, "dimensions_of_bonding": 3, "is_polar": false, "nearest_neighbours_Å": {"Au–In": 2.82, "Au–Au": 2.85, "Ca–Au": 3.01}, "neighbours": {"Ca1": "7 Au at 3.01 to 3.11 Å, 2 In at 3.56 Å and 3 Ca (1 at 3.65 and 2 at 3.75 Å)", "Ca2": "6 Au (3 at 3.07 and 3 at 3.15 Å), 3 In (1 at 3.38 and 2 at 3.53 Å) and 4 Ca (1 at 3.65, 1 at 3.78 and 2 at 3.86 Å)", "Ca3": "6 Au at 3.15 to 3.24 Å, 3 In (2 at 3.37 and 1 at 3.59 Å) and 5 Ca (2 at 3.75, 1 at 3.78 and 2 at 3.86 Å)", "Au1": "2 Au at 2.92 Å and 7 Ca at 3.03 to 3.24 Å", "Au2": "3 In (2 at 2.90 and 1 at 2.92 Å) and 6 Ca at 3.11 to 3.22 Å", "Au3": "1 In at 2.82 Å, 2 Au at 2.85 Å and 6 Ca at 3.01 to 3.15 Å", "In": "4 Au (1 at 2.82, 2 at 2.90 and 1 at 2.92 Å) and 8 Ca at 3.37 to 3.59 Å [distorted cuboctahedron]"}, "lowest_mixture_of_other_formulas": [{"formula": "CaAu", "space_group": "P2_1/m", "share_of_atoms": 0.571, "formation_energy_eV_per_atom": -0.853, "structure_is_by_analogy": true}, {"formula": "CaAuIn", "space_group": "Pnma", "share_of_atoms": 0.429, "formation_energy_eV_per_atom": -0.765, "structure_is_from": "the Materials Project"}], "energy_above_that_mixture_meV_per_atom": -6}, "structure": {"cell": {"a": 16.658, "b": 4.577, "c": 8.961}, "sites": [["Ca", "4c", 0.0563, 0.25, 0.2495], ["Ca", "4c", 0.1333, 0.25, 0.8686], ["Ca", "4c", 0.3441, 0.25, 0.0245], ["Au", "4c", 0.0298, 0.25, 0.5845], ["Au", "4c", 0.2385, 0.25, 0.3254], ["Au", "4c", 0.452, 0.25, 0.532], ["In", "4c", 0.2923, 0.25, 0.6351]], "relaxed_in": "r²SCAN", "before_relaxation": {"source": "a calculated one from the Materials Project", "space_group": "Pnma", "cell": {"a": 16.721, "b": 4.573, "c": 8.973}, "sites": [["Ca", "4c", 0.0561, 0.25, 0.2495], ["Ca", "4c", 0.1337, 0.25, 0.8702], ["Ca", "4c", 0.3438, 0.25, 0.0252], ["Au", "4c", 0.0297, 0.25, 0.585], ["Au", "4c", 0.2383, 0.25, 0.3262], ["Au", "4c", 0.4523, 0.25, 0.5328], ["In", "4c", 0.2927, 0.25, 0.6358]]}}, "notes_on_the_results": {"notes": ["The relaxed crystal is itself among the listed phases, one from the Materials Project, and the Materials Project or the COD lists a sample in its space group.", "No lower state came from starting with parallel spins."]}, "run_times": {"relaxation_and_ground_state": ["The learned potential PET-MAD, first guess at the structure, which DFT may not use (28 atoms): 13 s on 4 vCPUs (AMD EPYC).", "r²SCAN single point (28 atoms, 16 k-points, spin-polarised): 69 s on 4 vCPUs (AMD EPYC).", "r²SCAN single point, 4 runs (28 atoms): from 15 s (60 k-points, light settings) to 38 s (128 k-points) on 16 vCPUs (AMD EPYC), summing to 1.8 min.", "r²SCAN relaxation (28 atoms, 64 k-points, 5 steps): 46 s on 16 vCPUs (AMD EPYC).", "r²SCAN single point with band energies (28 atoms, 72 k-points, bands at 96 k-points): 64 s on 16 vCPUs (AMD EPYC).", "r²SCAN single point with density of states (28 atoms, 30 k-points, 240-point k-mesh for the density of states): 37 s on 16 vCPUs (AMD EPYC).", "r²SCAN+SOC single point with density of states (28 atoms, 30 k-points, 240-point k-mesh for the density of states): 2.2 min on 16 vCPUs (AMD EPYC).", "Together these used 1.8 vCPU-hours."]}}